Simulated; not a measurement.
{"formula": "Co(VO)2(PO4)2", "space_group": "P2_1/c", "property": "electric field gradients and quadrupole couplings", "method": {"name": "r²SCAN+U (U = 2.3 eV on Co and 1 eV on V)", "program": "dft", "known_error": "In our tests on 74 crystals, none a known magnet or with a U, 83 quadrupole couplings lay typically 10% from the measured ones, but small ones can be far off, and in four salts with nearly degenerate d orbitals Fe's Mössbauer splittings were mostly 1.6 to 3 times too large."}, "notes": ["The gradients are for atoms at rest. Vzz is the tensor's principal value of largest size. A coupling is the size of eQVzz/h, for the isotope's tabulated quadrupole moment Q (Stone, IAEA, INDC(NDS)-0833, 2021). A site's number counts its element's sites in the structure's order.", "The gradients are those of the magnetic state, whose order, uneven filling of the orbitals or slight distortion can give a site a gradient or an asymmetry that the structure's symmetry forbids. Where it makes a site's atoms differ, the largest is given. An NQR line leaves out the hyperfine field of that order, which would split it.", "The remaining notes are on the crystal's structure and ground state.", "In our tests on oxides, the gap in r²SCAN with a U missed measured ones by 0.5 eV on average, and was about as often too wide as too narrow.", "r²SCAN+U can choose the wrong magnetic order, or give one to a crystal that really has none."], "caution": "Some of these results are doubtful; see the notes after them.", "values": {"sites": {"Co": {"Vzz_1e21_V_per_m2": 8.84, "asymmetry": 0.97, "isotope": "59Co", "quadrupole_coupling_size_MHz": 89.8, "highest_NQR_line_MHz": 17.3}, "V": {"Vzz_1e21_V_per_m2": 6.71, "asymmetry": 0.23, "Vzz_axis": "towards a neighbouring O", "isotope": "51V", "quadrupole_coupling_size_MHz": 8.44, "highest_NQR_line_MHz": 1.8}, "P": {"Vzz_1e21_V_per_m2": -1.46, "asymmetry": 0.77}, "O1": {"Vzz_1e21_V_per_m2": 9.64, "asymmetry": 0.62, "isotope": "17O", "quadrupole_coupling_size_MHz": 5.97, "highest_NQR_line_MHz": 1.68}, "O2": {"Vzz_1e21_V_per_m2": 9.67, "asymmetry": 0.64, "isotope": "17O", "quadrupole_coupling_size_MHz": 5.99, "highest_NQR_line_MHz": 1.68}, "O3": {"Vzz_1e21_V_per_m2": -1.82, "asymmetry": 0.68, "isotope": "17O", "quadrupole_coupling_size_MHz": 1.13, "highest_NQR_line_MHz": 0.315}, "O4": {"Vzz_1e21_V_per_m2": 10.3, "asymmetry": 0.32, "isotope": "17O", "quadrupole_coupling_size_MHz": 6.38, "highest_NQR_line_MHz": 1.88}, "O5": {"Vzz_1e21_V_per_m2": 9.74, "asymmetry": 0.11, "isotope": "17O", "quadrupole_coupling_size_MHz": 6.03, "highest_NQR_line_MHz": 1.8}}}, "structure": {"cell": {"a": 6.341, "b": 7.333, "c": 7.349, "beta": 89.9}, "sites": [["Co", "2a", 0, 0, 0], ["V", "4e", 0.2592, 0.2203, 0.3304], ["P", "4e", 0.2512, 0.6218, 0.1253], ["O", "4e", 0.0572, 0.7502, 0.6199], ["O", "4e", 0.2245, 0.0055, 0.7923], ["O", "4e", 0.2334, 0.1628, 0.1135], ["O", "4e", 0.2617, 0.5089, 0.9519], ["O", "4e", 0.4434, 0.7451, 0.1448]], "relaxed_in": "r²SCAN+U (U = 2.3 eV on Co and 1 eV on V)", "starting_structure": "a calculated one from the Materials Project"}, "ground_state": {"method": "r²SCAN+U", "program": "dft", "energy_above_hull_meV_per_atom": 0, "magnetic_order": "antiferromagnetic"}, "notes_on_the_results": {"notes": ["By Löwdin's projections, V's d orbitals hold 3.15 electrons, and dxy + dx²−y² − (dxz + dyz)/2 − dz² is +0.40, with z along the axis of Vzz. These counts move charge from anions to cations, so they compare only between sites with like neighbours, and to about 0.03 electron. A positive imbalance makes Vzz more positive, but uneven p orbitals, which aren't counted, often outweigh it.", "Where the asymmetry is near 1, Vzz's sign and axis say little.", "The remaining notes are on the crystal's structure and ground state.", "The electrons with a U may settle in several states, and this is the lowest that a search found in this cell."]}, "run_times": {"this_property": ["r²SCAN+U single point with electric field gradients (60 atoms, 64 k-points, spin-polarised): 3.2 min on 16 vCPUs (AMD EPYC).", "r²SCAN+U single point (60 atoms, 64 k-points, spin-polarised): 3.7 min on 16 vCPUs (AMD EPYC).", "Together these used 1.8 vCPU-hours."]}}